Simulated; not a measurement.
{"formula": "Nb4GaSiC2", "space_group": "P-6m2", "property": "electric field gradients and quadrupole couplings", "method": {"name": "r²SCAN", "program": "dft", "known_error": "In our tests on 74 crystals, 83 quadrupole couplings of various elements lay typically 10% from the measured ones, and within 25% four times in five, though small ones can be far off."}, "notes": ["The gradients are for atoms at rest. Vzz is the tensor's principal value of largest size. A coupling is the size of eQVzz/h, for the isotope's tabulated quadrupole moment Q (Stone, IAEA, INDC(NDS)-0833, 2021). A site's number counts its element's sites in the structure's order.", "At Nb1, Nb2, Si and C, a coarser mesh of k-points may change the gradient by up to a quarter, or by 0.04 × 10²¹ V/m² where it is small."], "structure": {"cell": {"a": 3.188, "c": 12.894}, "sites": [["Nb", "2g", 0, 0, 0.352], ["Nb", "2h", "1/3", "2/3", 0.165], ["Ga", "1a", 0, 0, 0], ["Si", "1d", "1/3", "2/3", 0.5], ["C", "2i", "2/3", "1/3", 0.2569]], "relaxed_in": "r²SCAN", "starting_structure": "a calculated one from the Open Quantum Materials Database"}, "values": {"sites": {"Nb1": {"Vzz_1e21_V_per_m2": 0.73, "asymmetry": 0.0, "isotope": "93Nb", "quadrupole_coupling_size_MHz": 5.63, "highest_NQR_line_MHz": 0.939}, "Nb2": {"Vzz_1e21_V_per_m2": 2.2, "asymmetry": 0.0, "isotope": "93Nb", "quadrupole_coupling_size_MHz": 17.0, "highest_NQR_line_MHz": 2.83}, "Ga": {"Vzz_1e21_V_per_m2": -13.3, "asymmetry": 0.0, "Vzz_axis": "along c", "isotope": "69Ga", "quadrupole_coupling_size_MHz": 55.1, "highest_NQR_line_MHz": 27.5}, "Si": {"Vzz_1e21_V_per_m2": -5.33, "asymmetry": 0.0}, "C": {"Vzz_1e21_V_per_m2": -0.04, "asymmetry": 0.0}}}, "ground_state": {"method": "r²SCAN", "program": "dft", "energy_above_hull_meV_per_atom": 54, "magnetic_order": "none"}, "notes_on_the_results": {"notes": ["By Löwdin's projections, Ga's p orbital along the axis of Vzz holds 0.96 electrons, and the two across it 0.63 each on average. These counts move charge from anions to cations, so they compare only between sites with like neighbours, and to about 0.03 electron. In our tests such counts followed large changes of a gradient, but not always those of about 10%."]}, "run_times": {"this_property": ["r²SCAN single point with electric field gradients (8 atoms, 4,732 k-points): 15 s on 16 vCPUs (AMD EPYC).", "r²SCAN single point with electric field gradients (8 atoms, 2,000 k-points): 26 s on 4 vCPUs (AMD EPYC).", "r²SCAN single point (8 atoms, 1,024 k-points): 24 s on 4 vCPUs (AMD EPYC).", "Together these used 7.3 vCPU-minutes."]}}